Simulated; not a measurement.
{"formula": "AgHP2O6", "space_group": "C2/c", "property": "band gap under pressure", "method": {"name": "r²SCAN+rVV10, from cells of slightly less and more volume with the shape and atoms relaxed, at 0 K", "program": "dft", "known_error": "In our tests of r²SCAN on nine mostly stiff crystals without moments, the gap's dE/d ln V was on average 1.0 eV from the measured one and its dE/dP 7 meV per GPa, though a soft crystal's error per GPa can be many times that."}, "notes": ["The remaining notes are on the crystal's structure and ground state.", "r²SCAN+rVV10 puts Cu's and Ag's filled d levels too high, so such a compound's gap is typically 0.8 to 1.5 eV too narrow, and can close."], "caution": "Some of these results are doubtful; see the notes after them.", "structure": {"cell": {"a": 11.182, "b": 9.593, "c": 4.623, "beta": 110.19}, "sites": [["Ag", "4e", 0, 0.0909, 0.25], ["H", "4e", 0, 0.6993, 0.25], ["P", "8f", 0.176, 0.4071, 0.6466], ["O", "8f", 0.0822, 0.2938, 0.6412], ["O", "8f", 0.1382, 0.4566, 0.2966], ["O", "8f", 0.1871, 0.125, 0.2114]], "relaxed_in": "r²SCAN+rVV10", "starting_structure": "a calculated one from the Alexandria database"}, "values": {"gap_slope_with_pressure_meV_per_GPa": null, "gap_slope_with_log_volume_eV": null, "least_direct_gap_slope_with_log_volume_eV": null, "hydrostatic_bulk_modulus_GPa": 33.3}, "ground_state": {"method": "r²SCAN+rVV10", "program": "dft", "energy_above_hull_meV_per_atom": 21, "band_gap_eV": 2.73, "magnetic_order": "none"}, "notes_on_the_results": {"notes": ["With 2% less and more volume (steps of 0.02 in ln V), and the shape and atoms relaxed, the pressure changes by +0.73 and −0.60 GPa, which is a bulk modulus of 33.3 GPa. Each 1% of volume changes a by 0.04%, b by 0.78% and c by 0.06%, and the angles too.", "The r²SCAN+rVV10 gap changes by −16 meV when squeezed and by +26 meV when stretched. Those make no single slope. The squeezed side alone gives a dE/d ln V of 0.80 eV and the stretched side 1.28, and neither counts as a result.", "The least direct gap changes by −8 meV when squeezed and by +17 meV when stretched. Those make no single slope. The squeezed side alone gives a dE/d ln V of 0.39 eV and the stretched side 0.84, and neither counts as a result.", "A small strain leads to a lower energy, so the structure may be unstable, and these results are for it with its symmetry kept.", "The remaining notes are on the crystal's structure and ground state.", "The crystal's strongest bonds, judged by their lengths, formed layers before its relaxation, and now form a three-dimensional network."]}, "run_times": {"this_property": ["r²SCAN+rVV10 relaxation in a fixed cell, 7 runs (20 atoms, 168 k-points): from 6 s (1 step) to 17 s (7 steps) on 16 vCPUs (AMD EPYC), summing to 88 s.", "r²SCAN+rVV10 single point with band energies, 3 runs (20 atoms, bands at 62 k-points): from 4 s (40 k-points) to 4 s (36 k-points) on 16 vCPUs (AMD EPYC), summing to 12 s.", "Together these used 27 vCPU-minutes."]}}